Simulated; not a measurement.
{"formula": "C14H19NO", "space_group": "Pc", "property": "effective masses", "method": {"name": "r²SCAN+rVV10 without spin–orbit coupling or phonons, as the bare bands' conductivity masses, averaged over each edge's carriers at 300 K", "program": "The DFT code and BoltzTraP2 26.3.1"}, "notes": ["A carrier's mass is the harmonic mean over directions.", "The distance to the next band is the least at one k-point, among the states within 0.1 eV of the edge.", "Coordinates of k are in the reciprocal axes of the conventional cell.", "The remaining notes are on the crystal's structure and ground state.", "In a crystal of molecules, the gap in r²SCAN+rVV10 was typically 35 to 45% narrower than by G₀W₀ in our tests."], "values": {"electron_mass_mₑ": 3.0, "electron_masses_by_direction_mₑ": {"along a": 1.2, "normal to the ab plane": 12, "along b": 14}, "electron_density_of_states_mass_mₑ": 3.9, "effective_density_of_conduction_states_at_300_K_per_cm3": 1.9e+20, "conduction_bottom_at": "Γ", "distance_to_the_next_conduction_band_eV": 0.0, "hole_mass_mₑ": 5.7, "hole_masses_by_direction_mₑ": {"along a": 2.1, "normal to the ab plane": 38, "along b": 43}, "hole_density_of_states_mass_mₑ": 9.1, "effective_density_of_valence_states_at_300_K_per_cm3": 6.9e+20, "valence_top_at": "near k = (0.5, 0.31, 0)", "distance_to_the_next_valence_band_eV": 0.0}, "structure": {"cell": {"a": 5.013, "b": 8.875, "c": 13.496, "beta": 106.95}, "sites": [["C", "2a", 0, 0.0201, 0], ["C", "2a", 0.0874, 0.0906, 0.0906], ["C", "2a", 0.1697, 0.091, 0.4603], ["C", "2a", 0.194, 0.4546, 0.786], ["C", "2a", 0.1956, 0.3472, 0.8611], ["C", "2a", 0.248, 0.2292, 0.5318], ["C", "2a", 0.3711, 0.0712, 0.1669], ["C", "2a", 0.4209, 0.4494, 0.2974], ["C", "2a", 0.4238, 0.6651, 0.716], ["C", "2a", 0.4189, 0.0896, 0.7089], ["C", "2a", 0.4246, 0.3354, 0.9485], ["C", "2a", 0.4808, 0.7983, 0.1323], ["C", "2a", 0.6491, 0.4611, 0.3857], ["C", "2a", 0.6507, 0.432, 0.961], ["H", "2a", 0.0187, 0.2725, 0.8519], ["H", "2a", 0.0156, 0.4629, 0.7173], ["H", "2a", 0.0599, 0.2702, 0.549], ["H", "2a", 0.1501, 0.1562, 0.3185], ["H", "2a", 0.2383, 0.1256, 0.7328], ["H", "2a", 0.2481, 0.3546, 0.1472], ["H", "2a", 0.3156, 0.3178, 0.488], ["H", "2a", 0.366, 0.0367, 0.4579], ["H", "2a", 0.425, 0.2506, 1.0062], ["H", "2a", 0.5317, 0.0926, 0.127], ["H", "2a", 0.5351, 0.3098, 0.6721], ["H", "2a", 0.5942, 0.157, 0.3047], ["H", "2a", 0.5989, 0.0882, 0.7784], ["H", "2a", 0.6146, 0.3481, 0.1918], ["H", "2a", 0.6677, 0.1633, 0.6129], ["H", "2a", 0.8266, 0.3873, 0.3939], ["H", "2a", 0.8314, 0.4224, 0.0285], ["H", "2a", 0.789, 0.0388, 0.9504], ["H", "2a", 0.9452, 0.1649, 0.1147], ["O", "2a", 0.0145, 0.1327, 0.358], ["N", "2a", 0.4056, 0.1797, 0.2522]], "relaxed_in": "r²SCAN+rVV10", "starting_structure": "a measured one from the Crystallography Open Database"}, "ground_state": {"method": "r²SCAN+rVV10", "program": "dft", "energy_above_hull_meV_per_atom": 147, "magnetic_order": "none"}, "notes_on_the_results": {"on_the_method": {"known_error": "We have no test on crystals of molecules or on bands as narrow as its electrons' and holes', whose masses depend strongly on the functional, and whose real carriers often hop as small polarons."}}, "run_times": {"this_property": ["r²SCAN+rVV10 single point with band energies, 6 runs (70 atoms, 20 k-points): from 10 s (bands at 1 k-point) to 89 s (bands at 320 k-points) on 16 vCPUs (AMD EPYC), summing to 4.2 min.", "BoltzTraP2, band interpolation and Boltzmann transport (70 atoms, 10 bands, 269 irreducible k-points): 5 s on 4 vCPUs (AMD EPYC).", "Together these used 67 vCPU-minutes."]}}